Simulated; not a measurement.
{"formula": "Mn2I3Br", "space_group": "P3m1", "property": "magnetic ordering temperature, exchange couplings and magnons", "method": {"name": "r²SCAN+U+rVV10 (U = 1.7 eV on Mn) fit to collinear orders' energies, with a classical Monte Carlo", "program": "The DFT code and UppASD 6.0.2", "known_error": "On oxides and fluorides with a U it was mostly too low, and came within a quarter of the measured ordering temperature for 7 of 9 in our first test but only 1 of 11 in a second, where it gave 0.1 to 2 times the measured one, and it was far too high for a ferromagnetic iodide."}, "notes": ["These values belong to the calculated collinear order, which may well not be the real one, and another order would have others.", "The couplings are from the energies of collinear orders, with the relaxed crystal held. 21 runs were made, in cells of up to 24 atoms. The k-meshes have 12 to 48 points.", "The model leaves out anisotropy, which can hold a collinear order against a small gain.", "The Curie–Weiss temperature is much rougher than an ordering temperature, and can have the wrong sign where couplings compete.", "A coupling's neighbours are the number of such pairs that an atom of its first site has, on average.", "With the same couplings, quantum spins S would have mean-field and Curie–Weiss temperatures (S + 1)/S times as large as these classical ones.", "With a U the couplings and magnons may still be too strong. Classical spins order too low, which can hide that in the temperature.", "An element's sites are numbered as they come in the structure.", "The values leave out spin–orbit coupling.", "The remaining notes are on the crystal's structure and ground state.", "In our tests on five chlorides and bromides, the gap in r²SCAN with a U was up to 1.5 eV too narrow.", "With spin–orbit coupling a gap in r²SCAN+U+rVV10 is usually too narrow, so it needn't be nearer the real one than the gap without.", "r²SCAN+U+rVV10 can choose the wrong magnetic order, or give one to a crystal that really has none."], "caution": "Some of these results are doubtful; see the notes after them.", "structure": {"cell": {"a": 4.083, "c": 13.379}, "sites": [["Mn", "1a", 0, 0, 0], ["Mn", "1b", "1/3", "2/3", 0.4824], ["I", "1a", 0, 0, 0.3563], ["I", "1b", "1/3", "2/3", 0.8732], ["I", "1c", "2/3", "1/3", 0.6091], ["Br", "1c", "2/3", "1/3", 0.1062]], "relaxed_in": "r²SCAN+U+rVV10 (U = 1.7 eV on Mn)", "starting_structure": "a calculated one, made by putting other elements into a structure from the Materials Project or the Crystallography Open Database and relaxing it with the learned potential PET-OMat"}, "values": {"curie_temperature_K": null, "mean_field_temperature_K": null, "curie_weiss_temperature_K": 7.1, "model_keeps_the_order": false, "magnon_bandwidth_meV": null, "mean_spins_with_what_they_induce_μB": {"Mn2": 5.0, "Mn1": 5.0}, "chief_couplings": [{"pair": "Mn2–Mn2", "distance_Å": 4.08, "neighbours": 6, "spins": "parallel", "J_meV": 0.79}, {"pair": "Mn2–Mn2", "distance_Å": 7.07, "neighbours": 6, "spins": "parallel", "J_meV": -0.18}, {"pair": "Mn2–Mn2", "distance_Å": 8.17, "neighbours": 6, "spins": "parallel", "J_meV": -0.37}, {"pair": "Mn1–Mn1", "distance_Å": 4.08, "neighbours": 6, "spins": "parallel", "J_meV": 0.97}, {"pair": "Mn1–Mn1", "distance_Å": 8.17, "neighbours": 6, "spins": "parallel", "J_meV": -0.28}, {"pair": "Mn2–Mn1", "distance_Å": 6.87, "neighbours": 3, "spins": "opposed", "J_meV": -0.1}, {"pair": "Mn2–Mn1", "distance_Å": 7.31, "neighbours": 3, "spins": "opposed", "J_meV": -0.17}, {"pair": "Mn2–Mn1", "distance_Å": 7.99, "neighbours": 3, "spins": "opposed", "J_meV": -0.05}]}, "ground_state": {"method": "r²SCAN+U+rVV10", "program": "dft", "energy_above_hull_meV_per_atom": 12, "magnetic_order": "ferrimagnetic"}, "notes_on_the_results": {"notes": ["They are fitted to E = −Σ J e·e over pairs of unit vectors, so a positive J favours parallel spins. There are 9 couplings, out to 8.2 Å, which take in those of longer bonds. Of the couplings, 1 is too small to tell from none, and taken as none. The fit misses the energies by 0.08 meV per spin, where those energies span 3.7 meV per spin. So large a misfit could hide weak couplings that matter, so the results are rough.", "All of one atom's couplings add up to: Mn2 +2.41, Mn1 +5.15 meV. In such a sum each counts as positive where it favours this order. In the model, parallel spins lie 0.97 meV per spin above this order, with the structure held.", "Cooled in UppASD, the model ends in a spiral or canted state, 0.25 meV per spin below this order. That gain is 11.5% of the cooled state's energy. In that state the Mn1–Mn1 pairs at 4.08 Å that are parallel in this order have a mean cosine of +0.74, and the Mn2–Mn2 pairs at 8.17 Å that are parallel in this order have a mean cosine of +0.14.", "In a classical Monte Carlo (UppASD) the cooled state orders at 11 K, against 18 K in mean field. Since that state isn't the collinear order that was calculated, neither of its temperatures is given as a value. In one direction the order has next to no stiffness, so the Monte Carlo's figure depends much on the shape of the sample that was simulated, and isn't given as a value.", "The remaining notes are on the crystal's structure and ground state.", "The crystal's relaxation began in space group Cm with 6 atoms in the primitive cell, and ended within 0.03 Å of the higher symmetry of space group P3m1.", "Its opposed Mn moments are equal, as in an antiferromagnet, and it counts as ferrimagnetic only because no symmetry relates their sites."]}, "run_times": {"this_property": ["r²SCAN+U+rVV10 single point, 11 runs (spin-polarised): from 21 s (6 atoms, 48 k-points) to 42 s (12 atoms, 24 k-points) on 4 vCPUs (Intel Xeon), summing to 5.9 min.", "r²SCAN+U+rVV10 single point, 10 runs (24 atoms, spin-polarised): from 14 s (12 k-points) to 44 s (18 k-points) on 16 vCPUs (Intel Xeon), summing to 4.5 min.", "UppASD, classical Heisenberg Monte Carlo temperature scan with the model's ground state (2 spins and 24 couplings per cell, supercells of some thousands of spins): 60 s on 16 vCPUs (AMD EPYC).", "Together these used 1.8 vCPU-hours."]}}